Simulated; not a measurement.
{"formula": "Ba4IrO6", "space_group": "R-3c", "property": "orbital make-up of the electronic states", "method": {"name": "r²SCAN, with Löwdin's projections of the states", "program": "our DFT code", "known_error": "In our tests on 61 crystals, our DFT code and VASP agreed within 0.05 eV on a centre and 1 point on a share nine times in ten, but another choice of orbitals often changes a share by 10 to 60% of itself, and typically moves a centre by 0.1 eV, or by 0.3 for an early metal's d and 0.7 for a metal's p."}, "notes": ["Our DFT code projects the states on free atoms' orbitals, made orthogonal by Löwdin's method, and our own script averages over energy, so counts and shares are approximate.", "A shell's centre is the mean energy of the middle 80% of its filled states, over all its element's atoms, and its marks are the means around their 10% and 90% points. Its count includes its share of the bonds, so a formally empty shell has one too.", "What a shell has below the lowest energy that is counted, as in the 2s bands of N, O and F, is left out, so its count can be short.", "Energies are from the valence-band top, and states are counted down to −12 eV, or −17 for Ba 5p. A shell may have gaps between its marks, so its centre is a mean and needn't be a level. Weight in a distant band can pull a mark far out, and the centre too.", "The shares of the highest filled and the lowest empty state are means over any states that are degenerate with them. Those within 0.3 eV can differ, since a flatter band nearby can outweigh that state.", "The rest of the states lies in shells that aren't named, such as most elements' outer s, or in no orbital, as between the atoms. Most metals' empty p shells aren't projected on, so their neighbours' counts and shares take in part of that weight.", "The empty d shell of Ba is projected on for the shares, and not for the counts.", "The d shell of Ba is wide enough to take in part of the neighbours' states, so its weight in the filled states can be too high.", "These states are calculated without spin–orbit coupling, which would split Ba 5p and Ir 5d, and could mix or swap the make-up of the band edges.", "The remaining notes are on the crystal's structure and ground state.", "The ground state's band edges weren't searched for again with spin–orbit coupling, so its gap with that may be too wide. The ground state's two gaps alone don't show whether spin–orbit coupling has inverted the bands.", "The magnetic orders were compared without spin–orbit coupling, which is strong on Ir, and can change which is lowest.", "r²SCAN can choose the wrong magnetic order, or give one to a crystal that really has none."], "caution": "The crystal's structure or ground state is in some doubt; see the notes after the results.", "structure": {"cell": {"a": 10.257, "c": 12.625}, "sites": [["Ba", "6a", 0, 0, 0.25], ["Ba", "18e", 0.3674, 0, 0.25], ["Ir", "6b", 0, 0, 0], ["O", "36f", 0.0219, 0.1764, 0.4065]], "relaxed_in": "r²SCAN", "starting_structure": "a calculated one from the Materials Project"}, "values": {"filled_shells": {"Ba 5p": {"electrons_per_atom": 5.8, "centre_eV": -12.24, "lower_mark_eV": -12.8, "upper_mark_eV": -11.0}, "Ir 5d": {"electrons_per_atom": 6.8, "centre_eV": -3.31, "lower_mark_eV": -5.5, "upper_mark_eV": -0.2}, "O 2p": {"electrons_per_atom": 5.1, "centre_eV": -3.01, "lower_mark_eV": -5.2, "upper_mark_eV": -1.4}}, "shares_within_0.3_eV_of_the_valence_band_top_percent": {"Ir 5d": 50, "O 2p": 41, "Ba 5d": 5, "the rest": 3}, "shares_within_0.3_eV_of_the_conduction_band_bottom_percent": {"Ir 5d": 57, "O 2p": 34, "Ba 5d": 5, "the rest": 3}, "shares_of_the_highest_filled_state_percent": {"O 2p": 52, "Ir 5d": 43, "Ba 5d": 2, "the rest": 3}, "shares_of_the_lowest_empty_state_percent": {"Ir 5d": 56, "O 2p": 34, "Ba 5d": 7, "the rest": 3}}, "ground_state": {"method": "r²SCAN", "program": "our DFT code", "energy_above_hull_meV_per_atom": 0, "magnetic_order": "antiferromagnetic"}, "notes_on_the_results": {"notes": ["The highest energy at which Ba 5p holds most of the states is −11.41 eV, and the next band begins 5.65 eV above that.", "The remaining notes are on the crystal's structure and ground state.", "A distortion to a lower symmetry strains the crystal by up to 0.7% and shifts atoms by up to 0.04 Å, which is averaged out in the structure that is given.", "Without a U, the gap in r²SCAN of a compound with moments on an open d shell can be several times too narrow."]}, "run_times": {"this_property": ["Our DFT code, r²SCAN single point with density of states, 2 runs (44 atoms, 36 k-points, 288-point k-mesh for the density of states, spin-polarised): 4.3 to 4.6 min each on 16 vCPUs (AMD EPYC).", "Of these, the runs added for the analysis of the shells used 73 vCPU-minutes.", "Of these, the runs added for the analysis of the band edges used 69 vCPU-minutes."]}}